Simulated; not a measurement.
{"formula": "C4H7LiO2", "space_group": "P2_1/c", "property": "band gap under pressure", "method": {"name": "r²SCAN+rVV10, from cells of slightly less and more volume with the shape and atoms relaxed, at 0 K", "program": "dft", "known_error": "In our tests of r²SCAN on nine mostly stiff crystals without moments, the gap's dE/d ln V was on average 1.0 eV from the measured one and its dE/dP 7 meV per GPa, though a soft crystal's error per GPa can be many times that."}, "notes": ["Its molecules, chains or layers are only weakly bound to one another, so the modulus, and any slope per GPa, is rough.", "The remaining notes are on the crystal's structure and ground state.", "The gap in r²SCAN+rVV10 is typically 20 to 30% too narrow, by our tests."], "caution": "Some of these results are doubtful; see the notes after them.", "values": {"gap_slope_with_pressure_meV_per_GPa": 22.6, "gap_slope_with_log_volume_eV": -0.28, "least_direct_gap_slope_with_log_volume_eV": -0.3, "hydrostatic_bulk_modulus_GPa": 12.6}, "structure": {"cell": {"a": 11.589, "b": 4.889, "c": 8.596, "beta": 93.14}, "sites": [["Li", "4e", 0.0013, 0.0983, 0.1442], ["H", "4e", 0.1632, 0.139, 0.3812], ["H", "4e", 0.2428, 0.2297, 0.5506], ["H", "4e", 0.272, 0.7019, 0.363], ["H", "4e", 0.3504, 0.7248, 0.038], ["H", "4e", 0.3537, 0.1225, 0.2408], ["H", "4e", 0.4304, 0.2017, 0.4178], ["H", "4e", 0.4667, 0.5934, 0.8126], ["C", "4e", 0.1207, 0.5891, 0.0781], ["C", "4e", 0.2097, 0.0528, 0.4847], ["C", "4e", 0.3075, 0.6301, 0.9348], ["C", "4e", 0.3947, 0.0332, 0.3466], ["O", "4e", 0.0714, 0.048, 0.6805], ["O", "4e", 0.0971, 0.6639, 0.5486]], "relaxed_in": "r²SCAN+rVV10", "starting_structure": "a measured one from the Crystallography Open Database"}, "ground_state": {"method": "r²SCAN+rVV10", "program": "dft", "energy_above_hull_meV_per_atom": 56, "band_gap_eV": 5.62, "magnetic_order": "none"}, "notes_on_the_results": {"notes": ["With 2% less and more volume (steps of 0.02 in ln V), and the shape and atoms relaxed, the pressure changes by +0.27 and −0.23 GPa, which is a bulk modulus of 12.6 GPa. Each 1% of volume changes a by 0.35%, b by 0.16% and c by 0.47%, and the angles too.", "The r²SCAN+rVV10 gap changes by +7 meV when squeezed and by −5 meV when stretched, so dE/d ln V is −0.28 eV and dE/dP is 22.6 meV per GPa.", "The gap stays direct, so the least direct gap has nearly the same slope.", "A slope of under 1 eV in the volume is within the method's error, so even its sign is unsure.", "The remaining notes are on the crystal's structure and ground state.", "Its volume ends 5% smaller than in the measured structure from which it began. The calculation leaves out thermal and zero-point expansion."]}, "run_times": {"this_property": ["r²SCAN+rVV10 relaxation in a fixed cell, 9 runs (56 atoms, 96 k-points): from 13 s (1 step) to 52 s (8 steps) on 16 vCPUs (AMD EPYC), summing to 5.4 min.", "r²SCAN+rVV10 single point with band energies, 3 runs (56 atoms, 24 k-points): from 10 s (bands at 29 k-points) to 15 s (bands at 40 k-points) on 16 vCPUs (AMD EPYC), summing to 38 s.", "Together these used 97 vCPU-minutes."]}}